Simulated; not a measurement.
{"series": "CHCCCHCHC* → CCHCHC* + CHC*, on the clean faces of conductors", "what_changes": "the face", "about": "These values are gathered from the members' own records, and the series may have further members that aren't given here. A pair of members is compared in the methods that have both. The methods disagree on it if two put it in opposite orders, each by more than any stated margin, and it's otherwise too close to tell if one is within that margin. Signs are counted likewise. A percentage is null where the mean size is within the margin. Agreement between methods doesn't show that they're right.", "quantities": [{"quantity": "the reaction's energy, in eV", "methods_and_checks": ["Plane-wave PAW DFT. rev-vdW-DF2 made the structures and vibrations, from starts that learned potentials proposed, and r²SCAN+rVV10, optB88-vdW and RPBE are single points on those structures. optB88-vdW is close kin to rev-vdW-DF2, so their agreement shows little, and RPBE has no dispersion, so it binds large fragments too weakly. A star marks what is adsorbed. Each fragment is alone in its cell on a clean face, where a film that grows is crowded and rough. Energies are electronic, with no zero-point energy unless they say so. Against 9 binding energies of H, O and small molecules on Ru, Rh and Ir, derived from measurements, the mean absolute error was 0.33 eV (29% of the mean size) in rev-vdW-DF2, 0.49 (43%) in r²SCAN+rVV10, 0.33 (29%) in optB88-vdW and 0.29 (25%) in RPBE. In rev-vdW-DF2, all of them were too strong. RPBE's error is mostly that of NH₃ and two alkanes, which it binds too weakly or not at all. In rev-vdW-DF2, 7 differences between them of over 0.2 eV (0.61 on average) were 25% off, and 100% had the right sign. So rev-vdW-DF2 missed our pass mark (0.2 eV and 25%, with differences under 50% off and 85% right in sign). Trends between faces are barely tested. No measured case had a halogen, a precursor or a large ligand, or was on Mo or a compound."], "members": [{"member": "Ir(211)", "rev-vdW-DF2": -0.47, "r²SCAN+rVV10": -0.6, "optB88-vdW": -0.3, "RPBE": -0.37}, {"member": "Rh(211)", "rev-vdW-DF2": -0.69, "r²SCAN+rVV10": -0.87, "optB88-vdW": -0.56, "RPBE": -0.48}], "agreement": {"margin": 0.05, "all methods but RPBE": {"on_each_member's_sign": {"agree": 2, "disagree": 0}, "on_each_pair's_order": {"agree": 1, "disagree": 0}}, "all methods": {"on_each_member's_sign": {"agree": 2, "disagree": 0}, "on_each_pair's_order": {"agree": 1, "disagree": 0}}, "r²SCAN+rVV10 against rev-vdW-DF2": {"on_each_member's_sign": {"agree": 2, "disagree": 0}, "on_each_pair's_order": {"agree": 1, "disagree": 0}, "mean_difference": -0.155, "mean_absolute_difference_as_percent_of_the_mean_size": 26.7, "mean_absolute_difference_in_changes_between_members_as_percent_of_their_mean_size": 22.7}, "optB88-vdW against rev-vdW-DF2": {"on_each_member's_sign": {"agree": 2, "disagree": 0}, "on_each_pair's_order": {"agree": 1, "disagree": 0}, "mean_difference": 0.15, "mean_absolute_difference_as_percent_of_the_mean_size": 25.9, "mean_absolute_difference_in_changes_between_members_as_percent_of_their_mean_size": 18.2}, "RPBE against rev-vdW-DF2": {"on_each_member's_sign": {"agree": 2, "disagree": 0}, "on_each_pair's_order": {"agree": 1, "disagree": 0}, "mean_difference": 0.155, "mean_absolute_difference_as_percent_of_the_mean_size": 26.7, "mean_absolute_difference_in_changes_between_members_as_percent_of_their_mean_size": 50.0}}}, {"quantity": "the barrier, as the rise from the reactants to the highest of them, the top and the products, in eV", "methods_and_checks": ["Plane-wave PAW DFT. rev-vdW-DF2 made the structures and vibrations, from starts that learned potentials proposed, and r²SCAN+rVV10, optB88-vdW and RPBE are single points on those structures. optB88-vdW is close kin to rev-vdW-DF2, so their agreement shows little, and RPBE has no dispersion, so it binds large fragments too weakly. A star marks what is adsorbed. Each fragment is alone in its cell on a clean face, where a film that grows is crowded and rough. Energies are electronic, with no zero-point energy unless they say so. Against 15 barriers of small molecules on Ru, Rh, Ir and NiAl, derived from measurements (three are those of functionals that match molecular beams, one of them RPBE), the mean absolute error was 0.41 eV (46% of the mean size) in rev-vdW-DF2, 0.50 (55%) in r²SCAN+rVV10, 0.35 (39%) in optB88-vdW and 0.16 (18%) in RPBE. On average rev-vdW-DF2 put the 7 from the gas 0.56 eV (77%) too low, the 5 splittings on the surface 0.29 eV (31%) too low and the 3 recombinations 0.28 eV (22%) too high. In rev-vdW-DF2, 29 differences between them of over 0.2 eV (0.87 on average) were 58% off, and 86% had the right sign. So rev-vdW-DF2 missed our pass mark (0.2 eV and 25%, with differences under 50% off and 85% right in sign). RPBE met it. Trends between faces are barely tested. No measured case had a halogen, a precursor or a large ligand, or was on Mo or a silicide."], "members": [{"member": "Ir(211)", "rev-vdW-DF2": 1.07, "r²SCAN+rVV10": 1.09, "optB88-vdW": 1.15, "RPBE": 1.23}, {"member": "Rh(211)", "rev-vdW-DF2": 1.06, "r²SCAN+rVV10": 1.03, "optB88-vdW": 1.18, "RPBE": 1.32}], "agreement": {"margin": 0.05, "all methods but RPBE": {"on_each_member's_sign": {"agree": 2, "disagree": 0}, "on_each_pair's_order": {"agree": 0, "disagree": 0, "too_close_to_tell": 1}}, "all methods": {"on_each_member's_sign": {"agree": 2, "disagree": 0}, "on_each_pair's_order": {"agree": 0, "disagree": 1}}, "r²SCAN+rVV10 against rev-vdW-DF2": {"on_each_member's_sign": {"agree": 2, "disagree": 0}, "on_each_pair's_order": {"agree": 0, "disagree": 0, "too_close_to_tell": 1}, "mean_difference": -0.005, "mean_absolute_difference_as_percent_of_the_mean_size": 2.3, "mean_absolute_difference_in_changes_between_members_as_percent_of_their_mean_size": null}, "optB88-vdW against rev-vdW-DF2": {"on_each_member's_sign": {"agree": 2, "disagree": 0}, "on_each_pair's_order": {"agree": 0, "disagree": 0, "too_close_to_tell": 1}, "mean_difference": 0.1, "mean_absolute_difference_as_percent_of_the_mean_size": 9.4, "mean_absolute_difference_in_changes_between_members_as_percent_of_their_mean_size": null}, "RPBE against rev-vdW-DF2": {"on_each_member's_sign": {"agree": 2, "disagree": 0}, "on_each_pair's_order": {"agree": 0, "disagree": 0, "too_close_to_tell": 1}, "mean_difference": 0.21, "mean_absolute_difference_as_percent_of_the_mean_size": 19.7, "mean_absolute_difference_in_changes_between_members_as_percent_of_their_mean_size": null}}}]}